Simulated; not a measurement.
{"formula": "TiGeSi", "space_group": "C2/c", "property": "dilute substitutional solute", "of": {"solute": "B", "on_the_site_of": "Si"}, "method": {"name": "r²SCAN supercell, relaxed in a fixed cell and corrected for its strain", "program": "dft", "known_error": "In pure non-magnetic metals, plain r²SCAN missed 22 measured heats of solution by 0.13 eV on average and up to 0.5, 32 changes of volume by 0.6 Å³ and up to 3.8, with transition metals' the worst, and 18 bindings with a vacancy by 0.07 eV and up to 0.2, and all three heats at saturation were 0.3 to 0.7 eV too high; no compound was checked."}, "notes": ["One atom of B took the place of one of Si in a supercell of 48 atoms that repeats every 9.8 Å, and the atoms were relaxed in the fixed cell.", "No site between the atoms was calculated, and B usually prefers one in a metal. Each relaxation kept its starting symmetry, so a lower form with less would have been missed. Zero-point motion and the entropy of vibrations are left out."], "structure": {"cell": {"a": 4.901, "b": 8.438, "c": 4.963, "beta": 119.43}, "sites": [["Ti", "4e", 0, 0.1237, 0.25], ["Ge", "4e", 0, 0.7927, 0.25], ["Si", "4e", 0, 0.4634, 0.25]], "relaxed_in": "r²SCAN", "starting_structure": "an ordered model of a disordered alloy, made by putting other elements into a structure from the Materials Project or the Crystallography Open Database and relaxing it with the learned potential PET-OMat"}, "values": {"replaces": "Si", "heat_of_solution_from_its_element_eV": 1.62, "chemical_potential_of_the_replaced_atom_for_that_heat_from_its_element_eV": -0.27, "heat_of_solution_at_saturation_eV": 2.63, "change_of_volume_Å3_per_solute_atom": -5.9}, "ground_state": {"method": "r²SCAN", "program": "dft", "energy_above_hull_meV_per_atom": 96, "magnetic_order": "none"}, "notes_on_the_results": {"notes": ["Its heat of solution on Si is 1.62 eV, counted from α-rhombohedral B (space group R-3m). That is for the growth of the host that favours the solute most, with a chemical potential, counted from the element at 0 K, of −0.27 eV for Si, in equilibrium with elemental Ge and solid Ti₅Ge₄ from the Materials Project. At saturation the heat on Si is 2.63 eV, with chemical potentials, counted from the elements at 0 K, of −1.01 eV for B and −0.27 eV for Si, in equilibrium with elemental Ge, solid TiB₂ from the Materials Project and solid Ti₅Ge₄ from the Materials Project. The higher that is, the less dissolves there. The other elements' sites weren't calculated, and may be cheaper. The host lies 96 meV per atom above its competing phases, which set the chemical potentials. Its own atoms' are on average that much higher, and one element's may be several times that, which would shift the heats.", "Relaxing moves the nearest atoms: 2 Si by 0.16 Å inwards on average; 5 Ti by 0.03 Å inwards on average; 3 Ge by 0.06 Å inwards on average. By the cell's stress and the host's bulk modulus, each atom of B would shrink the crystal by 5.9 Å³, or 40% of a mean atom's volume. For the fixed cell's strain, 0.01 eV has been taken off its energy there. No moment was put on the solute.", "The remaining notes are on the crystal's structure and ground state.", "Another structure of this formula, one from Alexandria in space group Cmcm, lies 40 meV per atom below the crystal."]}, "run_times": {"this_property": ["Choice of a supercell: 3 s on 16 vCPUs (AMD EPYC).", "r²SCAN single point, 5 runs: from 8 s (6 atoms, 1,536 k-points) to 1.7 min (48 atoms, 192 k-points) on 16 vCPUs (AMD EPYC), summing to 3.1 min.", "r²SCAN relaxation in a fixed cell, 2 runs (48 atoms, 3×3×3 k-mesh): 34 s (4 steps) and 52 s (6 steps) on 16 vCPUs (AMD EPYC).", "Together these used 73 vCPU-minutes.", "Its runs, timed or not, include those on the perfect crystal, but not any shared ones behind its elements' energies and its competing phases."]}}